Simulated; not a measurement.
{"formula": "CuBr", "space_group": "F-43m", "property": "the optical frequencies, with the atoms that move in each", "method": {"name": "lattice dynamics at Γ, starting from the crystal as relaxed in rev-vdW-DF2", "program": "VASP 6.6.1", "run_in": "rev-vdW-DF2", "as_run": ["VASP calculated the vibrations at Γ from displacements in rev-vdW-DF2, for the relaxed crystal."], "in_general": "The harmonic frequencies at the zone centre of the primitive cell are calculated in the ground state's own method and magnetic order, for a metal or an insulator. They leave out the longitudinal shift, anharmonicity and the rest of the zone, so they can't show that a crystal is stable. Against 15 or more crystals' measurements, r²SCAN's and HSE06's highest frequency was typically 2 or 3% off, more if soft. Our DFT code gives the force constants, or VASP the forces on displaced atoms, from which our own scripts take them. The scripts impose the crystal's symmetry and the acoustic sum rule, and find the modes."}, "notes": ["VASP calculated the vibrations at Γ from displacements in rev-vdW-DF2, for the relaxed crystal."], "structure": {"cell": {"a": 5.676}, "sites": [["Cu", "4a", 0, 0, 0], ["Br", "4c", 0.25, 0.25, 0.25]], "relaxed_in": "rev-vdW-DF2", "starting_structure": "a measured one from the Crystallography Open Database"}, "values": {"lowest_optical_vibration_at_Γ_in_cm⁻¹": 130, "highest_vibration_at_Γ_without_the_longitudinal_shift_in_cm⁻¹": 130}, "notes_on_the_results": {"notes": ["Optical vibrations at Γ in cm⁻¹: 130 (×3). Its kinetic energy is 56% Cu and 44% Br. In a polar crystal these are the transverse frequencies.", "Each element's frequency in cm⁻¹, if one of its atoms moved in every primitive cell, all in step, with the other atoms held, as a root mean square over sites and directions: Cu 97 and Br 86. The root mean square of all the frequencies at Γ, with the three acoustic ones as zero, is 92 cm⁻¹."]}, "run_times": {"this_calculation": ["VASP, rev-vdW-DF2 forces in one displaced cell for Γ phonons, 4 runs (2 atoms, 9×9×9 k-mesh): 25 to 36 s each on 16 vCPUs (AMD EPYC), summing to 2.0 min."]}}